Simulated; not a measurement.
{"formula": "Hf2TiFe3", "space_group": "P4/mmm", "property": "optical response and colour of a metal", "method": {"name": "r²SCAN", "program": "dft", "known_error": "In our tests on 21 metals, its reflectance near 633 nm missed the measured one by 4 percentage points in the median, but by 19 to 28 in copper, TiN and AuAl₂, and in an earlier test by 38 in VN."}, "notes": ["The spectrum is that of independent particles, without local fields or spin–orbit coupling. The free electrons' damping isn't calculated, but taken as 0.1 eV. The transitions between bands are smeared by 0.1 eV, and their lifetimes, which would smooth peaks and dips, are left out.", "A reflectance is a flat surface's at normal incidence, and the colour is that of its mirror reflection in daylight. They and ε are means over polarisations. The film is free-standing and has that mean ε, and the sunlight is AM1.5G. The sphere is far smaller than the wavelength, and a value for a range is a mean over photon energy.", "These are the figures of the magnetic order that is given, and can change much with that order. The plasma energy and colour can be far off if the moments are false.", "The lowest plasmon is taken as the first energy at which ε₁ rises through zero with an ε₂ under 2, or under 5 if that zero is sharp. The strongest peak of energy loss can lie far higher. Over 8 eV ε₁ often grazes zero, so the plasmon can be many eV wide, and another zero could have counted. Its energy hasn't been tested against measurement.", "The remaining notes are on the crystal's structure and ground state.", "r²SCAN puts the magnetic metals Cr, Fe and Co too low in energy beside many of their compounds, so one that has been made can seem unstable, most of all where that element is among its competing phases."], "caution": "The crystal's structure or ground state is in some doubt; see the notes after the results.", "structure": {"cell": {"a": 3.081, "c": 9.179}, "sites": [["Hf", "2g", 0, 0, 0.3284], ["Ti", "1a", 0, 0, 0], ["Fe", "1d", 0.5, 0.5, 0.5], ["Fe", "2h", 0.5, 0.5, 0.1565]], "relaxed_in": "r²SCAN", "starting_structure": "a calculated one from the Alexandria database"}, "values": {"unscreened_plasma_energy_of_free_electrons_eV": 3.47, "least_unscreened_plasma_energy_over_polarisations_eV": 3.13, "polarisation_of_plasmon_and_onset": "across c", "lowest_plasmon_eV": 16.0, "interband_onset_eV": null, "reflectance_percent": {"450 nm": 55, "550 nm": 53, "633 nm": 51, "650 nm": 51}, "permittivity_at_633_nm": {"ε1": 12, "ε2": 22}, "interband_ε2": {"0.5 eV": 35, "0.75 eV": 26, "1 eV": 24, "1.25 eV": 25, "1.5 eV": 25, "2 eV": 22, "3 eV": 25, "5 eV": 12}, "colour_CIELAB": {"L*": 77, "a*": -1, "b*": -3, "C*": 3}, "sunlight_absorbed_by_an_opaque_piece_percent": 46, "daylight_through_a_10_nm_film_percent": 17, "width_of_hyperbolic_range_eV": 0.0, "absorption_of_a_small_sphere_in_water_um2_per_um3": {"400 to 700 nm": 8.5, "700 to 1350 nm": 4.1}, "mean_interband_ε2_from_800_to_2500_nm": 26}, "ground_state": {"method": "r²SCAN", "program": "dft", "energy_above_hull_meV_per_atom": 74, "magnetic_order": "ferrimagnetic", "kind_of_order_is_decided_in_this_method": false}, "notes_on_the_results": {"notes": ["The free electrons' plasma energy is 3.47 eV (3.6 across c and 3.1 along c). The plasmon is given for light polarised across c, where the crystal conducts best. That polarisation's ε₁ first rises through zero at 0.73 eV, but with an ε₂ of 29 that is too damped to count as a plasmon. The lowest zero that is sharp, or has little loss, is the plasmon at 16.00 eV.", "For light polarised across c, the ε₂ of the transitions between bands is already over 1 at 0.3 eV, the lowest energy that is looked at, so no onset is given. A clear window, in which it stays under 1 just above the plasmon, is looked for only where the plasmon lies under 5 eV.", "At 633 nm, depending on the polarisation, it reflects 49% across c and 53% along c, a contrast of 4 points.", "The absorption of a small sphere of it in water has no strong, clear peak between 0.5 and 5 eV, but rises to 44 μm² per μm³ by 5 eV. The sphere's plasmon needs ε₁ near −3.5 and a small ε₂.", "From 3.64 eV to 3.91 eV, ε₁ is negative for one polarisation and positive for another, and that is the widest of several such stretches. But to count as hyperbolic it has to be larger in size than ε₂ in both, and no such range is 0.05 eV wide. Within that stretch it comes nearest at 3.80 eV, where ε is −3.5 + 15i across c and 2.0 + 17i along c.", "The remaining notes are on the crystal's structure and ground state.", "DFT often gives a metal weak moments that the real one lacks, so this one's may not be real."]}, "run_times": {"this_property": ["r²SCAN single point with independent-particle optics (6 atoms, 968 k-points, 484-point k-mesh for the optics, 116 bands, k·p interpolation between the k-points, spin-polarised): 2.0 min on 4 vCPUs (AMD EPYC)."]}}